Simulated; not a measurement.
{"fragment": "CHNH", "formula": "CH2N", "face": "ZrSi₂(021)", "about": "Part of a network of reactions for the thermal atomic layer deposition of ZrSi2 on itself. The slab was cut from the crystal at rev-vdW-DF2's lattice (a = 3.698, b = 14.789, c = 3.674 Å), and is 8.9 Å thick, with its lowest 56% of atoms held and Si outermost. In rev-vdW-DF2 it had the lowest surface energy, by only 2.8%, of 36 endings of 9 low-index faces that aren't polar, each in its smallest cell, at chemical potentials midway between those of the film's equilibria with its two neighbouring solids. In rev-vdW-DF2's tests of this slab with Cl, CO and an adatom, a finer k-mesh than the energies' moved an energy of adsorption by up to 0.02 eV (1.3%), a wider cell (where the site was the same) by 0.03 eV (2.3%), and more held layers by 0.10 eV (7.1%), where the percentages are of those energies' mean size. By rev-vdW-DF2's static energies this ending would take up more Si even at the film's Si-poor limit, so a lone fragment here binds to a face that would probably be partly covered.", "method": "Plane-wave PAW DFT. rev-vdW-DF2 made the structures and vibrations, from starts that learned potentials proposed, and r²SCAN+rVV10, optB88-vdW and RPBE are single points on those structures. optB88-vdW is close kin to rev-vdW-DF2, so their agreement shows little, and RPBE has no dispersion, so it binds large fragments too weakly. A star marks what is adsorbed. Each fragment is alone in its cell on a clean face, where a film that grows is crowded and rough. Energies are electronic, with no zero-point energy unless they say so. The slab is Zr18Si36, with its lowest 30 atoms held, in a cell of 0.92 nm² by 25 Å, with a dipole correction. Its k-mesh is 2×2 shifted for structures and 3×3 for energies, which are extrapolated from a Gaussian smearing of 0.2 eV. Each energy had a search for lower electronic states. rev-vdW-DF2's also tested for a magnet, and the other methods have spin only where it found one. Free molecules and solids were relaxed in rev-vdW-DF2 too, in cells and meshes of their own, and each method has one cutoff for them and the slab. Atoms count as bonded within 1.22 times the sum of their covalent radii plus 0.1 Å, and hollows of different stacking aren't told apart. Wavenumbers are with the slab held still, so by the reduced mass the stretch of a bond to one of its atoms is too low, by up to about half where that atom is much the lighter.", "search": "The learned potential PET-MAD relaxed 40 starts, which were made by docking it at random sites. It then tried 16 changes to the lowest. Another learned potential relaxed 96 more starts. DFT relaxed 5 of the proposed structures.", "known_errors": ["Against 9 binding energies of H, O and small molecules on Ru, Rh and Ir, derived from measurements, the mean absolute error was 0.33 eV (29% of the mean size) in rev-vdW-DF2, 0.49 (43%) in r²SCAN+rVV10, 0.33 (29%) in optB88-vdW and 0.29 (25%) in RPBE. In rev-vdW-DF2, all of them were too strong. RPBE's error is mostly that of NH₃ and two alkanes, which it binds too weakly or not at all. In rev-vdW-DF2, 7 differences between them of over 0.2 eV (0.61 on average) were 25% off, and 100% had the right sign. So rev-vdW-DF2 missed our pass mark (0.2 eV and 25%, with differences under 50% off and 85% right in sign). Trends between faces are barely tested. No measured case had a halogen, a precursor or a large ligand, or was on Mo or a compound.", "A random 75 early fragments were searched again, about three times as hard and from another seed. In rev-vdW-DF2 that found a state over 0.1 eV lower (3% of a mean formation energy) in 6 of them, by at most 0.8 eV. The larger ones among them had had about 50 to 65 starts on PET-MAD, where later ones have 112."], "formation_energy_eV": {"reaction": "CH4(g) + NH3(g) → CHNH* + 2.5 H2(g)", "rev-vdW-DF2": 0.95, "r²SCAN+rVV10": 1.14, "optB88-vdW": 0.89, "RPBE": 1.64, "range": "0.75 eV, 65% of their mean size (0.25 eV without RPBE)", "signs": "agree"}, "in_rev-vdW-DF2": {"bonded": "C to 1 Si; N to 1 Zr", "bonds_to_the_slab_Å": {"C1–Si(s)": [1.89], "N3–Zr(s)": [2.27]}, "own_bonds_Å": {"C1–H2": 1.1, "C1–N3": 1.3, "N3–H4": 1.03}, "bader_charge_e": -0.83, "bader_charges_e": {"C1": -0.03, "H2": 0.05, "N3": -1.21, "H4": 0.36}, "work_function_eV": {"clean": 4.95, "with_it": 4.28}, "d_band_centre_of_the_bonded_atoms_when_clean_eV": 1.3, "largest_move_of_a_slab_atom_Å": 0.28, "poses_and_their_eV_above_it_on_the_structures_mesh": [["C to 1 Si; N to 1 Zr", 0.0], ["C to 1 Si and 1 Zr; N to 1 Si and 1 Zr", 0.11], ["C to 1 Si and 1 Zr; N to 2 Zr", 0.13], ["C to 1 Si and 1 Zr; N to 1 Si and 1 Zr", 0.25], ["C to 2 Zr; N to 1 Si and 1 Zr", 0.38]], "structure_Å": "C1 0.00 0.00 1.16; H2 0.45 -0.31 2.11; N3 -1.08 0.73 1.13; H4 -1.48 1.00 2.03; Si(s) 0.67 -0.45 -0.55; Zr(s) -1.75 1.18 -1.00"}, "run_times": ["a search for a fragment's poses with the learned potential PET-MAD (58 atoms): 185 s on 16 vCPUs (Intel Xeon).", "relaxations with a learned potential, and not DFT (58 atoms): 7 s on one shared H100.", "rev-vdW-DF2 relaxation of a slab, 6 runs (54 to 58 atoms): 18 to 207 s each on 16 vCPUs (AMD EPYC, Intel Xeon).", "rev-vdW-DF2 single point on a slab, with a search for lower electronic states, 3 runs (54 to 58 atoms): 11 to 154 s each on 16 vCPUs (AMD EPYC).", "r²SCAN+rVV10 single point on a slab, with a search for lower electronic states, 2 runs (54 to 58 atoms): 80 to 105 s each on 16 vCPUs (AMD EPYC, Intel Xeon).", "optB88-vdW single point on a slab, with a search for lower electronic states, 2 runs (54 to 58 atoms): 27 to 50 s each on 16 vCPUs (AMD EPYC, Intel Xeon).", "RPBE single point on a slab, with a search for lower electronic states, 2 runs (54 to 58 atoms): 16 to 25 s each on 16 vCPUs (AMD EPYC, Intel Xeon).", "rev-vdW-DF2 force constants of an adsorbate by finite differences in the DFT code (58 atoms): 218 s on 16 vCPUs (AMD EPYC)."]}